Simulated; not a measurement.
{"formula": "BaGdCo2O5", "space_group": "P4/mmm", "property": "surface energy and work function", "of": {"face": "(1 0 1)", "termination": "half a plane of Ba, with O at 0.66 Å beneath it as cut"}, "method": {"name": "r²SCAN on a slab", "program": "dft", "known_error": "In our r²SCAN tests on four faces of Fe and Ni, work functions were 0.25 to 1.0 eV too low, and Fe's mean surface energy matched measurement; other magnets' are untested."}, "notes": ["The slab was started in the crystal's magnetic order, and no other was tried at the face.", "The surface stress is rough: in our test on one face of a metal, it went from 0.8 to 1.9 N/m with the mesh and the thickness.", "The moments are sizes, for each element's outermost atoms, however deep those lie. Each is within a sphere whose radius is about 0.4 of its atom's shortest bond, so a change in that bond at the face changes the value by that alone.", "The cut leaves half of one plane on each side, and a face that ends in a whole plane can have very different values.", "The cut breaks 18.2 Ba–O (2.76 to 3.02 Å), 6.1 Co–O (2.00 Å) and 6.1 Gd–O (2.42 Å) bonds per nm², for the two new faces together.", "The slab's atoms weren't shaken in DFT, so any distortion that orders the orbitals at the face may have been missed. In our tests with a U on six faces whose ions have a choice of orbitals, shaking lowered two surface energies, by 12 and 23%.", "The slab is bare and stoichiometric. A learned potential (PET-OMat, with Tb for Gd) chose its cut and starting positions, from which r²SCAN relaxed it. A reconstruction may have been missed, and no other thickness was tried.", "The remaining notes are on the crystal's structure and ground state.", "A real form can lie above another if it is made at high pressure or temperature. DFT can also misrank two forms, as r²SCAN puts rutile above anatase, and hcp Co above bcc.", "Without a U, r²SCAN can turn an insulating oxide or halide with moments into a metal.", "r²SCAN can give a metal moments that are too large, or that the real one lacks, and can choose the wrong order.", "r²SCAN puts the magnetic metals Cr, Fe and Co too low in energy beside many of their compounds, so this crystal's energy above the hull may be too high."], "caution": "Some of these results are doubtful; see the notes after them.", "structure": {"cell": {"a": 3.903, "c": 7.489}, "sites": [["Ba", "1a", 0, 0, 0], ["Gd", "1b", 0, 0, 0.5], ["Co", "2h", 0.5, 0.5, 0.2529], ["O", "1c", 0.5, 0.5, 0], ["O", "4i", 0, 0.5, 0.3084]], "relaxed_in": "r²SCAN", "starting_structure": "a calculated one from the Materials Project", "slab": {"atoms": 54, "thickness_A": 10.4, "surface_cell": {"a": 7.81, "b": 9.3, "gamma": 65.2}}}, "values": {"surface_energy_J_per_m2": 0.88, "work_function_eV": 2.85, "tensile_surface_stress_averaged_over_directions_N_per_m": 2.2, "outer_atoms_move_out_from_slab_middle_A": {"Ba": -0.16}, "moment_within_spheres_of_topmost_atoms_μB": {"Co": 2.25, "Gd": 6.86}, "their_moment_within_spheres_in_the_crystal_μB": {"Co": 2.34, "Gd": 6.89}}, "ground_state": {"method": "r²SCAN", "program": "dft", "energy_above_hull_meV_per_atom": 23, "magnetic_order": "antiferromagnetic"}, "notes_on_the_results": {"notes": ["The slab has a gap of 0.18 eV, at whose middle the Fermi level is taken.", "In r²SCAN+U (U = 2.3 eV on Co) the crystal is a metal. Here it's relaxed and cut without the U, which our slabs keep only for closed shells, or for magnets with a clear gap. The slab's d or f electrons may still have settled in other orbitals than the crystal's, which isn't checked directly.", "The remaining notes are on the crystal's structure and ground state.", "Another structure of this formula, one from the Materials Project in space group I4/mmm, lies 6 meV per atom below the crystal."]}, "run_times": {"this_property": ["The learned potential PET-OMat, first guess at the structure, which DFT may not use (18 atoms): 13 s on 4 vCPUs (AMD EPYC).", "The learned potential PET-OMat, screening and relaxations of candidate slabs, 4 runs: from 47 s (at most 96 atoms, 1 face) to 6.7 min (at most 136 atoms, 4 faces) on 16 vCPUs, summing to 13 min.", "r²SCAN relaxation in a fixed cell, 3 runs (spin-polarised, cell with vacuum): from 51 s (36 atoms, 49 k-points, 5 steps) to 12 min (54 atoms, 20 k-points, 13 steps) on 16 vCPUs (AMD EPYC), summing to 18 min.", "r²SCAN single point, 6 runs (spin-polarised): from 34 s (18 atoms, 900 k-points) to 6.3 min (54 atoms, 42 k-points, cell with vacuum) on 16 vCPUs (AMD EPYC), summing to 18 min.", "r²SCAN single point with band energies (54 atoms, 42 k-points, bands at 17 k-points, spin-polarised, cell with vacuum): 8.4 min on 16 vCPUs (AMD EPYC).", "Together these used 15 vCPU-hours.", "These runs were for 3 cuts of its faces together."]}}